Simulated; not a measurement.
{"formula": "Ag2Mo2O7", "space_group": "P-1", "property": "electronic permittivity and Born charges", "method": {"name": "HSE06 perturbation theory, with the ions held, on the structure from r²SCAN", "program": "dft", "known_error": "In our tests of HSE06 on 19 crystals without moments, the electronic permittivity was typically 2% from the measured one, and at worst 35% too low."}, "notes": ["The indices and the reflectance, at normal incidence, hold well below the gap and above the vibrations, and the polarisability is by Clausius and Mossotti's relation. A single permittivity is a mean over directions, and the single index and the reflectance follow from the mean electronic permittivity. The principal indices are listed lowest first, and the birefringence is their spread.", "Tensors have x along a and y in the plane of a and b, and a Born tensor is that of the atom at its site's listed position, with a row for each direction of the field. An element's sites are numbered in the structure's order.", "The structure's stability wasn't tested in HSE06.", "The remaining notes are on the crystal's structure and ground state.", "r²SCAN puts Cu's and Ag's filled d levels too high, so such a compound's gap is typically 0.8 to 1.5 eV too narrow, and can close."], "structure": {"cell": {"a": 6.07, "b": 7.523, "c": 7.672, "alpha": 111.51, "beta": 92.5, "gamma": 113.14}, "sites": [["Ag", "2i", 0.2061, 0.2135, 0.2255], ["Ag", "2i", 0.2266, 0.7286, 0.5428], ["Mo", "2i", 0.2408, 0.7295, 0.0433], ["Mo", "2i", 0.3293, 0.3247, 0.7472], ["O", "2i", 0.075, 0.3789, 0.8928], ["O", "2i", 0.1388, 0.7502, 0.8383], ["O", "2i", 0.1669, 0.0537, 0.6667], ["O", "2i", 0.2501, 0.3902, 0.5647], ["O", "2i", 0.3571, 0.6409, 0.2682], ["O", "2i", 0.374, 0.9904, 0.2174], ["O", "2i", 0.4955, 0.3347, 0.0329]], "relaxed_in": "r²SCAN", "starting_structure": "a measured one from the Crystallography Open Database"}, "values": {"electronic_permittivity": 4.76, "refractive_index": 2.18, "principal_refractive_indices": [2.095, 2.16, 2.282], "birefringence": 0.187, "reflectance_below_the_gap": 0.138, "electronic_polarisability_Å3_per_formula_unit": 19.4, "electronic_permittivity_tensor": [[5.15, -0.19, 0], [-0.19, 4.59, -0.15], [0, -0.15, 4.53]], "born_charges_e": [{"site": "Ag1", "mean": 1.37, "tensor": [[1.33, 0.18, -0.14], [-0.01, 1.49, -0.3], [-0.13, 0, 1.28]]}, {"site": "Ag2", "mean": 1.46, "tensor": [[1.35, -0.05, -0.12], [-0.12, 1.42, 0.05], [0.05, 0, 1.62]]}, {"site": "Mo1", "mean": 5.74, "tensor": [[7.03, -0.12, 0.62], [-0.19, 5.05, 0.37], [-0.13, -0.22, 5.15]]}, {"site": "Mo2", "mean": 5.53, "tensor": [[7.1, -0.91, 0.04], [0.19, 5.12, -0.19], [-0.05, -0.33, 4.36]]}, {"site": "O1", "mean": -2.72, "tensor": [[-4.42, -1.11, 1.22], [-1.33, -2.14, -0.11], [1.49, -0.06, -1.61]]}, {"site": "O2", "mean": -1.75, "tensor": [[-1.53, 0.33, -0.89], [0.42, -1.36, 1.06], [-0.64, 0.86, -2.36]]}, {"site": "O3", "mean": -1.48, "tensor": [[-0.89, -0.07, 0.07], [-0.22, -2.83, -0.63], [0.06, -0.3, -0.72]]}, {"site": "O4", "mean": -1.96, "tensor": [[-1.57, 0.8, -0.71], [0.57, -1.84, 1.05], [-0.62, 1.08, -2.49]]}, {"site": "O5", "mean": -2.2, "tensor": [[-3.91, 0.07, -0.47], [-0.17, -1.19, 0.3], [-0.42, 0.38, -1.5]]}, {"site": "O6", "mean": -1.57, "tensor": [[-0.87, 0.04, -0.04], [0.05, -1.98, -1.29], [0.05, -1.13, -1.86]]}, {"site": "O7", "mean": -2.42, "tensor": [[-3.64, 0.84, 0.43], [0.83, -1.74, -0.32], [0.35, -0.27, -1.87]]}]}, "ground_state": {"method": "r²SCAN", "program": "dft", "energy_above_hull_meV_per_atom": 0, "magnetic_order": "none"}, "run_times": {"this_property": ["HSE06 single point (22 atoms, 18 k-points): 26 s on 16 vCPUs (AMD EPYC).", "HSE06 DFPT permittivity and Born charges with their ground state (22 atoms, 18 k-points): 9.0 min on 16 vCPUs (AMD EPYC).", "Together these used 2.5 vCPU-hours."]}}